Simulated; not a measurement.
{"formula": "K2CeMgS4", "space_group": "P2/m", "property": "orbital make-up of the electronic states", "method": {"name": "r²SCAN+rVV10, with Löwdin's projections of the states", "program": "our DFT code", "known_error": "In our tests on 61 crystals, our DFT code and VASP agreed within 0.05 eV on a centre and 1 point on a share nine times in ten, but another choice of orbitals often changes a share by 10 to 60% of itself, and typically moves a centre by 0.1 eV, or by 0.3 for an early metal's d and 0.7 for a metal's p."}, "notes": ["Our DFT code projects the states on free atoms' orbitals, made orthogonal by Löwdin's method, and our own script averages over energy, so counts and shares are approximate.", "A shell's centre is the mean energy of the middle 80% of its filled states, over all its element's atoms, and its marks are the means around their 10% and 90% points. Its count includes its share of the bonds, so a formally empty shell has one too.", "Energies are from the valence-band top, and states are counted down to −12 eV, or −17 for K 3p, Ce 5d and S 3p. A shell may have gaps between its marks, so its centre is a mean and needn't be a level. Weight in a distant band can pull a mark far out, and the centre too.", "The shares of the highest filled and the lowest empty state are means over any states that are degenerate with them. Those within 0.3 eV can differ, since a flatter band nearby can outweigh that state.", "The rest of the states lies in shells that aren't named, such as most elements' outer s, or in no orbital, as between the atoms. Most metals' empty p shells aren't projected on, so their neighbours' counts and shares take in part of that weight.", "The d shell of Ce is wide enough to take in part of the neighbours' states, so its weight in the filled states can be too high.", "These states are calculated without spin–orbit coupling, which would split Ce 4f.", "The remaining notes are on the crystal's structure and ground state.", "r²SCAN leaves the 4f electron of trivalent Ce at the Fermi level, which can make an insulator a metal. A partly filled 4f shell has several states in r²SCAN, and a calculation can end in one that is up to 0.1 eV per atom above the lowest.", "The gap in r²SCAN+rVV10 is typically 20 to 30% too narrow, by our tests."], "caution": "The crystal's structure or ground state is in some doubt; see the notes after the results.", "structure": {"cell": {"a": 6.745, "b": 4.045, "c": 7.61, "beta": 107.85}, "sites": [["K", "1a", 0, 0, 0], ["K", "1e", 0.5, 0.5, 0], ["Ce", "1f", 0, 0.5, 0.5], ["Mg", "1g", 0.5, 0, 0.5], ["S", "2m", 0.2396, 0, 0.7036], ["S", "2n", 0.2703, 0.5, 0.3043]], "relaxed_in": "r²SCAN+rVV10", "starting_structure": "a calculated one from the Alexandria database"}, "values": {"filled_shells": {"K 3p": {"electrons_per_atom": 6.0, "centre_eV": -12.66, "lower_mark_eV": -12.9, "upper_mark_eV": -12.3}, "Ce 5d": {"electrons_per_atom": 2.2, "centre_eV": null, "lower_mark_eV": null, "upper_mark_eV": -0.9}, "Ce 4f": {"electrons_per_atom": 1.0, "centre_eV": -0.58, "lower_mark_eV": -1.6, "upper_mark_eV": -0.1}, "S 3p": {"electrons_per_atom": 4.9, "centre_eV": -1.23, "lower_mark_eV": -2.5, "upper_mark_eV": -0.2}}, "shares_within_0.3_eV_of_the_valence_band_top_percent": {"S 3p": 85, "Ce 4f": 10, "Ce 5d": 1, "the rest": 3}, "shares_within_0.3_eV_of_the_conduction_band_bottom_percent": {"Ce 4f": 97, "S 3p": 2, "Ce 5d": 1, "the rest": 1}, "shares_of_the_highest_filled_state_percent": {"S 3p": 73, "Ce 4f": 24, "the rest": 2}, "shares_of_the_lowest_empty_state_percent": {"Ce 4f": 99}}, "ground_state": {"method": "r²SCAN+rVV10", "program": "our DFT code", "energy_above_hull_meV_per_atom": 32, "magnetic_order": "none"}, "notes_on_the_results": {"notes": ["Part of Ce 5d lies far down, among the s bands, which pull its lower mark down to −11.0 eV, and can pull its centre too, which comes out at −3.14 eV, so neither is given as a value.", "The highest energy at which K 3p holds most of the states is −12.50 eV, and the next band begins 0.75 eV above that.", "The remaining notes are on the crystal's structure and ground state.", "Its Ce comes out tetravalent, with no moment, which is doubtful in a compound without N, O, F or Cl: in our tests Ce was trivalent in all 30 such compounds that had a gap and a measured structure, though most of their formulas ask for that. So the real crystal, if it exists, may have moments on Ce, and then a narrower gap or none, whatever the method's usual error."]}, "run_times": {"this_property": ["Our DFT code, r²SCAN+rVV10 single point with density of states (8 atoms, 96 k-points, 1,008-point k-mesh for the density of states): 33 s on 16 vCPUs (Intel Xeon)."]}}